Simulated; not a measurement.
{"formula": "InCrO4F", "space_group": "C2/m", "property": "relaxed structure and formation energy", "method": {"name": "r²SCAN", "program": "dft", "known_error": "On oxides and halides in our tests, it missed measured formation enthalpies by 0.07 eV per atom and volumes by 1% on average. Its competing phases and elements may have used one too. Put on one zero, their energies agreed within 0.13 meV per atom in nine of ten, but about one magnetic run in fifty ended in another state."}, "notes": ["The hull is built from a list of measured and predicted phases of these elements, in the same method. Most of those were relaxed by a learned potential and then loosely by DFT, which in a few left the potential's cell as it was.", "In our tests the cohesive energies of 22 transition metals missed by 0.4 eV per atom on average, and a compound carries its elements' errors in proportion.", "A label such as O1 counts that element's sites, in the structure's order.", "Our list of phases has no other structure of this formula, so none was compared.", "In a chromate or an alkali metal's vanadate, the gap in r²SCAN can be too wide, as four were by 15 to 23% in our tests."], "caution": "Some of these results are doubtful; see the notes after them.", "structure": {"cell": {"a": 8.607, "b": 6.9, "c": 8.431, "beta": 119.31}, "sites": [["In", "4i", 0.1744, 0, 0.2082], ["Cr", "4i", 0.3528, 0, 0.6885], ["O", "4i", 0.1998, 0, 0.4724], ["O", "4i", 0.4515, 0, 0.2982], ["O", "8j", 0.1703, 0.3081, 0.2114], ["F", "4i", 0.1065, 0, 0.9325]], "relaxed_in": "r²SCAN", "before_relaxation": {"source": "a calculated one from the Alexandria database", "space_group": "C2/m", "cell": {"a": 8.805, "b": 6.999, "c": 8.481, "beta": 118.84}, "sites": [["In", "4i", 0.1757, 0, 0.2063], ["Cr", "4i", 0.3565, 0, 0.6912], ["O", "4i", 0.2071, 0, 0.474], ["O", "4i", 0.4484, 0, 0.293], ["O", "8j", 0.1694, 0.3076, 0.2093], ["F", "4i", 0.1024, 0, 0.9276]]}}, "values": {"formation_energy_eV_per_atom": -1.968, "energy_above_hull_meV_per_atom": 0, "cohesive_energy_eV_per_atom": 4.56, "band_gap_eV": 2.73, "gap_is_direct": false, "least_direct_gap_eV": 2.83, "density_g_per_cm3": 3.8, "volume_Å3_per_atom": 15.59, "magnetic_order": "none", "dimensions_of_bonding": 3, "is_polar": false, "nearest_neighbours_Å": {"Cr–O": 1.63, "In–F": 2.1}, "neighbours": {"In": "2 F at 2.10 and 2.11 Å and 4 O (1 at 2.12 and 3 at 2.13 Å) [InF₂O₄ octahedron, angles 76 to 96°]", "Cr": "4 O (3 at 1.63 and 1 at 1.64 Å) [CrO₄ tetrahedron]", "O1": "1 Cr at 1.64 Å and 1 In at 2.13 Å (Cr–O–In 141°)", "O2": "1 Cr at 1.63 Å and 1 In at 2.12 Å (Cr–O–In 165°)", "O3": "1 Cr at 1.63 Å and 1 In at 2.13 Å (Cr–O–In 145°)", "F": "2 In at 2.10 and 2.11 Å (104° apart)"}, "shortest_distances_of_other_pairs_Å": {"In–In": 3.32, "In–Cr": 3.56}, "lowest_mixture_of_other_formulas": [{"formula": "Cr5O12", "space_group": "Pbcn", "share_of_atoms": 0.486, "formation_energy_eV_per_atom": -1.969, "structure_is_from": "the Materials Project"}, {"formula": "InOF", "space_group": "Fddd", "share_of_atoms": 0.429, "formation_energy_eV_per_atom": -2.304, "structure_is_from": "the Materials Project"}, {"formula": "O2", "space_group": "C2/m", "share_of_atoms": 0.086, "formation_energy_eV_per_atom": -0.028, "structure_is_from": "the Materials Project"}], "energy_above_that_mixture_meV_per_atom": -22}, "notes_on_the_results": {"notes": ["A learned potential took the relaxation's first steps, and DFT finished it. Its relaxation looked for no distortion of lower symmetry, except any that an order of spins or orbitals brings. A separate calculation of its harmonic phonons, in the same method, gave an imaginary mode. That may mean that the crystal would distort at 0 K. These values are for the structure as given.", "Through its 4 O and 2 F, In shares an edge with 1 In, and corners with 4 Cr. Through its 4 O, Cr shares corners with 4 In.", "The formation energy is relative to tetragonal In, antiferromagnetic bcc Cr, O₂ molecules and F₂ molecules.", "No moments survive from a start with parallel spins.", "The band gap is indirect, from Γ to a point near k = (0.75, 0, −0.13). The least direct gap lies at a point near k = (0.67, 0, −0.23). Here k is in the reciprocal axes of the conventional cell."]}, "run_times": {"relaxation_and_ground_state": ["The learned potential PET-OMat, first guess at the structure, which DFT may not use (14 atoms): 12 s on 4 vCPUs (AMD EPYC).", "r²SCAN single point, 2 runs (14 atoms): 15 s (48 k-points, spin-polarised) and 18 s (180 k-points) on 4 vCPUs (AMD EPYC).", "r²SCAN relaxation (14 atoms, 48 k-points, 8 steps): 11 s on 16 vCPUs (AMD EPYC).", "r²SCAN single point with band energies (14 atoms, 48 k-points, bands at 101 k-points): 7 s on 16 vCPUs (AMD EPYC).", "r²SCAN single point with band energies (14 atoms, 48 k-points, bands at 27 k-points): 13 s on 4 vCPUs (AMD EPYC).", "Together these used 8.7 vCPU-minutes."]}}